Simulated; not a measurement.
{"material": "amorphous SiO₂/largely crystalline HfO₂ with an oxide layer of 75% Yb and 25% Ta", "family": "dipole layers between amorphous silica and largely crystalline hafnia", "design": {"dopant": "Yb", "codopant": "Ta", "share": 25}, "added_cations_1e14_per_cm2": {"Ta": 1.81, "Yb": 5.44}, "method": "Learned potentials made this structure. NEP89 quenched the two films, and PET-MAD relaxed them, and then, with every mass set to 25 u, melted the middle of the stack at 5000 K, held it at 3200 K for 4.5 ps, cooled it to 1400 K in 9 ps and then to 100 K, and relaxed it. r²SCAN in VASP at 420 eV (PAW, Γ point, dipole correction) then relaxed it for up to 12 steps, towards 0.12 eV/Å. Atoms tagged 0 stayed where the potentials put them, and those tagged 2 moved as one body. A threshold shift is the vacuum step of a blank, which is the same stack with a layer of HfO₂, less this stack's. The learned potential is poor for open 4f shells, so it melted Lu in place of Yb, and only the DFT relaxation tells the two apart. There Yb is trivalent, with its 4f electrons held in the core, so their levels are left out of the gap. Our DFT code has no PAW file of Eu, Gd or Yb with 4f in the core, so VASP calculated these cells. The undoped ones are our DFT code's.", "check_against_measurements": "This method missed its check: for six elements, differences between mean shifts were 0.32 V off, where 0.25 was allowed and predicting no change gives 0.44. That supports a large change's direction, and not its size. The other quantities are unchecked. No measured shift was compared for Yb.", "limits": "There is no silicon channel, gate metal or fixed charge, and the layer was put at the interface by hand. The potentials have no explicit long-range electrostatics. PET-MAD's energies favour large dipoles more than r²SCAN's do, so it probably exaggerates differences between layers. The slab's free faces can set its gap. The melt's height is fixed by an assumed volume for each oxide, which the added thickness mostly repeats.", "note": "This is one small glass. Its step scatters from glass to glass by 0.6 to 1.2 V, depending on the layer, so only the mean of many is a prediction. A state's shares are of its weight inside VASP's PAW spheres, and another division would give other shares.", "zero_of_the_shifts": "The blank only adds HfO₂ to HfO₂, which should shift nothing, yet its vacuum step lies 0.26 ± 0.05 V from that of the stack with no layer, for an unknown cause. So the zero of these shifts is unsure by about that much, and those from the blank were mostly more negative than the measured ones.", "threshold_shift_of_all_cells_V": {"mean": 0.003, "standard_error": 0.075, "cells": 128, "mean_from_the_stack_with_no_layer": 0.268}, "r2SCAN": {"vacuum_step_hafnia_less_silica_eV": -1.475, "slab_gap_eV": 3.858, "highest_filled_state_shares": {"O": 0.92, "Si": 0.0, "Hf": 0.0, "Yb": 0.07, "Ta": 0.0}, "lowest_empty_state_shares": {"O": 0.16, "Si": 0.0, "Hf": 0.09, "Yb": 0.06, "Ta": 0.69}, "threshold_shift_V": -0.074, "largest_force_left_eV_per_angstrom": 0.122, "dopants": {"Ta": {"effective_coordination_number": 5.11, "oxygen_bond_angstrom": 1.952, "share_of_its_oxygens_on_Si": 0.36, "share_of_its_oxygens_on_Hf": 0.27}, "Yb": {"effective_coordination_number": 4.86, "oxygen_bond_angstrom": 2.181, "share_of_its_oxygens_on_Si": 0.59, "share_of_its_oxygens_on_Hf": 0.41}}, "Si_O_Si_bridges": 39, "oxygens_on_one_Si": 18, "O_O_bonds": 0}, "structure_from_the_learned_potentials": {"cell_angstrom": [10.5, 10.5, 29.0], "elements": "O O Si O O O O O O O Si O O O Si Si O O Si Si O O Si Si O O Si O Si Si O Si Si Si Si Si O Si Si O Si O Si O O O O O Si O O O O O O Si O O O O O O O Si O O Si O O O O O Hf O O Hf O O O O O Hf Hf Hf O Hf O O O O Hf O O O Hf O O Hf Hf O O O O O O O Hf O O O Hf Hf Hf O O O O O O O O Hf O O O Hf Hf Hf O Hf O Hf O O Hf O O O O Hf Hf Hf O O Yb O O Yb O Yb O O O O Ta Yb O Yb O O Ta O Yb O O O", "tags": "0101110100101101000010010111110001110000000001010000111101111101111110002112122122111122222122111122112112122111211221212211211212222112112212211111111111111111111111", "positions_angstrom": [[8.918, 8.432, 8.21], [9.29, 0.127, 12.964], [9.775, 1.052, 6.976], [6.892, 9.32, 9.604], [9.243, 9.023, 10.74], [6.442, 8.856, 16.585], [4.837, 8.443, 7.808], [6.912, 7.083, 14.746], [6.283, 1.078, 8.424], [0.777, 1.049, 6.389], [7.777, 6.162, 11.634], [5.702, 6.305, 5.38], [0.314, 0.578, 10.971], [4.756, 6.955, 9.826], [7.134, 6.383, 6.252], [9.307, 0.011, 11.386], [3.78, 4.45, 5.125], [2.109, 9.531, 5.264], [1.842, 8.138, 6.105], [5.511, 2.351, 7.778], [8.455, 7.272, 12.606], [2.535, 3.349, 7.078], [4.111, 5.93, 5.775], [9.591, 4.418, 10.031], [6.579, 3.515, 7.555], [1.804, 9.547, 14.499], [0.368, 1.621, 9.764], [4.007, 5.818, 13.553], [5.746, 7.765, 15.67], [8.218, 8.384, 9.665], [4.159, 5.885, 7.399], [8.142, 3.76, 7.277], [2.794, 3.078, 8.647], [8.14, 2.412, 17.041], [1.632, 5.474, 10.393], [9.896, 5.126, 16.717], [8.94, 2.442, 6.677], [2.239, 0.499, 5.962], [9.228, 8.556, 6.619], [8.087, 7.658, 5.85], [5.133, 6.892, 8.242], [8.111, 5.044, 6.252], [3.501, 2.99, 5.814], [4.367, 2.756, 8.847], [4.866, 2.257, 6.304], [0.088, 5.428, 18.173], [2.849, 6.98, 5.456], [4.576, 3.721, 11.938], [3.508, 9.333, 8.137], [3.264, 0.193, 7.243], [6.653, 6.576, 7.794], [2.259, 8.384, 7.674], [7.784, 6.902, 10.182], [8.826, 4.866, 11.414], [2.236, 6.954, 10.264], [3.551, 7.871, 10.541], [0.204, 7.961, 6.162], [2.493, 4.38, 9.535], [5.529, 0.76, 10.887], [6.375, 5.631, 12.184], [0.173, 5.538, 9.64], [8.125, 0.873, 10.607], [8.663, 4.085, 8.788], [6.704, 0.412, 9.897], [3.424, 9.344, 9.748], [10.346, 3.024, 10.377], [5.124, 4.846, 12.941], [1.943, 1.849, 9.33], [5.335, 6.417, 16.538], [9.102, 10.183, 6.367], [2.8, 1.732, 5.031], [9.939, 0.973, 8.596], [10.382, 7.878, 23.542], [8.603, 8.408, 18.829], [2.097, 7.812, 16.678], [6.882, 2.63, 23.544], [10.457, 10.323, 18.217], [1.635, 3.923, 23.916], [3.382, 1.154, 22.155], [6.755, 4.895, 18.142], [10.381, 9.129, 21.958], [3.382, 2.628, 23.542], [1.952, 6.556, 18.179], [0.073, 3.981, 19.749], [8.724, 5.181, 14.208], [6.984, 3.766, 19.748], [8.632, 1.484, 23.969], [3.382, 6.405, 22.157], [6.883, 6.404, 22.156], [8.631, 9.173, 23.916], [8.633, 5.292, 22.444], [1.66, 5.098, 20.252], [10.383, 6.407, 22.153], [1.631, 1.482, 23.967], [3.13, 9.002, 19.91], [5.328, 2.504, 19.6], [1.411, 5.017, 11.918], [10.188, 9.164, 19.775], [3.382, 7.879, 23.544], [5.132, 1.482, 23.968], [3.251, 2.211, 18.309], [3.355, 5.018, 18.255], [10.382, 1.156, 22.156], [6.141, 7.528, 19.617], [0.69, 4.722, 15.777], [5.133, 6.732, 23.968], [2.964, 9.605, 16.064], [6.881, 9.128, 21.96], [10.381, 3.88, 21.962], [4.52, 0.658, 16.354], [6.968, 9.266, 19.83], [4.901, 2.293, 15.146], [6.884, 7.877, 23.543], [8.234, 2.557, 18.674], [1.305, 7.869, 19.578], [5.128, 3.923, 23.917], [8.629, 3.924, 23.918], [8.728, 4.736, 20.323], [6.882, 1.155, 22.157], [4.942, 10.156, 20.157], [8.635, 6.732, 23.969], [5.132, 0.042, 22.444], [8.649, 10.342, 20.449], [1.579, 10.349, 20.321], [3.382, 3.879, 21.958], [3.395, 3.643, 19.767], [4.925, 0.906, 18.371], [1.631, 0.043, 22.441], [1.498, 2.54, 20.114], [5.132, 5.293, 22.444], [5.132, 9.173, 23.917], [8.631, 0.044, 22.443], [6.882, 3.878, 21.96], [1.619, 0.932, 16.371], [5.236, 6.173, 18.575], [1.63, 9.173, 23.914], [3.201, 3.251, 15.597], [5.1, 4.96, 20.288], [3.382, 9.127, 21.959], [10.382, 2.628, 23.544], [1.499, 1.12, 18.606], [1.631, 5.293, 22.444], [1.631, 6.732, 23.969], [3.671, 7.491, 18.812], [4.038, 1.81, 11.644], [6.601, 2.606, 16.47], [4.353, 1.356, 13.604], [0.103, 4.571, 13.469], [8.857, 1.16, 16.302], [2.719, 7.421, 13.725], [0.584, 2.869, 17.798], [3.097, 10.146, 18.228], [3.599, 8.234, 12.074], [9.307, 8.905, 15.229], [9.081, 7.159, 14.385], [10.441, 0.208, 14.651], [0.392, 6.774, 13.961], [8.328, 9.636, 17.023], [8.84, 3.871, 16.57], [4.321, 8.386, 15.083], [1.461, 2.829, 16.007], [5.773, 4.037, 14.29], [7.02, 5.069, 15.752], [6.795, 0.155, 18.367], [9.036, 6.432, 16.35], [0.548, 2.49, 14.408]]}, "structure_after_r2SCAN": {"cell_angstrom": [10.5, 10.5, 29.0], "elements": "O O Si O O O O O O O Si O O O Si Si O O Si Si O O Si Si O O Si O Si Si O Si Si Si Si Si O Si Si O Si O Si O O O O O Si O O O O O O Si O O O O O O O Si O O Si O O O O O Hf O O Hf O O O O O Hf Hf Hf O Hf O O O O Hf O O O Hf O O Hf Hf O O O O O O O Hf O O O Hf Hf Hf O O O O O O O O Hf O O O Hf Hf Hf O Hf O Hf O O Hf O O O O Hf Hf Hf O O Yb O O Yb O Yb O O O O Ta Yb O Yb O O Ta O Yb O O O", "tags": "0101110100101101000010010111110001110000000001010000111101111101111110002112122122111122222122111122112112122111211221212211211212222112112212211111111111111111111111", "positions_angstrom": [[8.918, 8.432, 8.21], [9.331, 0.036, 12.977], [9.775, 1.052, 6.976], [6.905, 9.302, 9.6], [9.262, 8.979, 10.743], [6.536, 8.738, 16.463], [4.837, 8.443, 7.808], [6.952, 6.854, 14.744], [6.283, 1.078, 8.424], [0.777, 1.049, 6.389], [7.767, 6.088, 11.63], [5.702, 6.305, 5.38], [0.319, 0.559, 10.973], [4.762, 6.945, 9.826], [7.134, 6.383, 6.252], [9.319, -0.036, 11.391], [3.78, 4.45, 5.125], [2.109, 9.531, 5.264], [1.842, 8.138, 6.105], [5.511, 2.351, 7.778], [8.47, 7.154, 12.632], [2.535, 3.349, 7.078], [4.111, 5.93, 5.775], [9.601, 4.396, 10.027], [6.579, 3.515, 7.555], [1.848, 9.308, 14.557], [0.377, 1.599, 9.761], [4.034, 5.7, 13.536], [5.806, 7.592, 15.65], [8.221, 8.353, 9.668], [4.159, 5.885, 7.399], [8.142, 3.76, 7.277], [2.794, 3.078, 8.647], [8.226, 2.226, 16.999], [1.641, 5.454, 10.412], [9.967, 4.954, 16.727], [8.94, 2.442, 6.677], [2.239, 0.499, 5.962], [9.228, 8.556, 6.619], [8.087, 7.658, 5.85], [5.133, 6.892, 8.242], [8.111, 5.044, 6.252], [3.501, 2.99, 5.814], [4.367, 2.756, 8.847], [4.866, 2.257, 6.304], [0.155, 5.211, 18.195], [2.849, 6.98, 5.456], [4.55, 3.587, 11.951], [3.508, 9.333, 8.137], [3.264, 0.193, 7.243], [6.653, 6.576, 7.794], [2.259, 8.384, 7.674], [7.773, 6.876, 10.2], [8.823, 4.809, 11.404], [2.243, 6.939, 10.311], [3.571, 7.857, 10.55], [0.204, 7.961, 6.162], [2.492, 4.377, 9.533], [5.531, 0.71, 10.873], [6.379, 5.496, 12.168], [0.18, 5.531, 9.666], [8.135, 0.838, 10.627], [8.663, 4.085, 8.788], [6.719, 0.392, 9.885], [3.417, 9.328, 9.755], [10.362, 3.004, 10.369], [5.141, 4.704, 12.943], [1.942, 1.836, 9.308], [5.425, 6.278, 16.589], [9.102, 10.183, 6.367], [2.8, 1.732, 5.031], [9.939, 0.973, 8.596], [10.404, 7.599, 23.543], [8.667, 8.221, 18.813], [2.246, 7.612, 16.836], [6.903, 2.351, 23.545], [10.502, 10.125, 18.226], [1.656, 3.644, 23.917], [3.403, 0.876, 22.155], [6.725, 4.571, 18.121], [10.402, 8.85, 21.959], [3.403, 2.349, 23.543], [2.017, 6.306, 18.278], [0.113, 3.743, 19.748], [8.771, 4.997, 14.232], [7.015, 3.496, 19.742], [8.654, 1.205, 23.969], [3.403, 6.126, 22.157], [6.904, 6.126, 22.157], [8.652, 8.894, 23.917], [8.654, 5.013, 22.444], [1.692, 4.859, 20.266], [10.404, 6.128, 22.153], [1.652, 1.203, 23.967], [3.146, 8.769, 19.929], [5.38, 2.237, 19.624], [1.435, 4.956, 11.93], [10.234, 8.956, 19.774], [3.404, 7.6, 23.544], [5.153, 1.203, 23.969], [3.305, 1.938, 18.389], [3.394, 4.74, 18.268], [10.403, 0.877, 22.156], [6.257, 7.284, 19.488], [0.748, 4.531, 15.778], [5.154, 6.453, 23.969], [3.031, 9.395, 16.098], [6.902, 8.849, 21.96], [10.402, 3.6, 21.963], [4.566, 0.48, 16.388], [7.016, 9.02, 19.833], [4.98, 2.088, 15.149], [6.905, 7.598, 23.544], [8.25, 2.308, 18.639], [1.319, 7.666, 19.596], [5.149, 3.644, 23.918], [8.65, 3.646, 23.919], [8.755, 4.459, 20.323], [6.904, 0.876, 22.157], [4.982, 9.883, 20.183], [8.656, 6.453, 23.969], [5.153, -0.237, 22.444], [8.676, 10.094, 20.462], [1.612, 10.128, 20.332], [3.403, 3.6, 21.959], [3.45, 3.399, 19.784], [4.957, 0.643, 18.409], [1.652, -0.236, 22.442], [1.511, 2.307, 20.121], [5.153, 5.014, 22.445], [5.152, 8.894, 23.917], [8.652, -0.235, 22.444], [6.903, 3.598, 21.961], [1.689, 0.733, 16.389], [5.278, 5.91, 18.574], [1.651, 8.894, 23.915], [3.301, 3.043, 15.668], [5.152, 4.698, 20.302], [3.403, 8.848, 21.96], [10.403, 2.35, 23.545], [1.539, 0.905, 18.61], [1.652, 5.014, 22.445], [1.652, 6.453, 23.969], [3.695, 7.107, 19.113], [4.006, 1.678, 11.654], [6.727, 2.414, 16.34], [4.381, 1.201, 13.609], [0.139, 4.428, 13.475], [8.979, 0.979, 16.283], [2.736, 7.288, 13.681], [0.658, 2.666, 17.808], [3.165, 9.883, 18.243], [3.657, 8.184, 12.091], [9.367, 8.759, 15.221], [9.098, 7.004, 14.412], [10.507, 0.041, 14.65], [0.408, 6.595, 13.974], [8.398, 9.462, 17.028], [8.905, 3.707, 16.604], [4.356, 8.187, 15.094], [1.538, 2.642, 16.012], [5.773, 3.881, 14.288], [7.065, 4.851, 15.748], [6.823, -0.105, 18.382], [9.108, 6.264, 16.368], [0.664, 2.312, 14.375]]}, "run_times": ["melt and quench of 2 cells with the learned potential PET-MAD, 64 runs (166 atoms): 2,061 to 5,567 s each on 4 vCPUs (AMD EPYC, Intel Xeon).", "r²SCAN relaxation in VASP, 128 runs (166 atoms): 935 to 7,889 s each on 16 vCPUs (AMD EPYC, Intel Xeon).", "HSE06 single point in VASP, 4 runs (166 atoms): 1,552 to 1,945 s each on 16 vCPUs (AMD EPYC)."]}